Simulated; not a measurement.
{"formula": "BaCdF4", "space_group": "Cmc2_1", "property": "effective masses", "method": {"name": "r²SCAN without spin–orbit coupling or phonons, as the bare bands' conductivity masses, averaged over each edge's carriers at 300 K", "program": "The DFT code and BoltzTraP2 26.3.1", "known_error": "In our tests against HSE06 with spin–orbit coupling, r²SCAN's mean masses were 8% off for the electrons of 12 semiconductors and 13% off for the holes of nine, which were mostly too light."}, "notes": ["A carrier's mass is the harmonic mean over directions.", "The distance to the next band is the least at one k-point, among the states within 0.1 eV of the edge.", "Values are capped at 50 mₑ. A heavier mass is only rough, and the interpolation's noise can make it far too light.", "Coordinates of k are in the reciprocal axes of the conventional cell.", "The remaining notes are on the crystal's structure and ground state.", "The gap of a halide in r²SCAN is typically 25 to 35% too narrow, by our tests."], "structure": {"cell": {"a": 4.391, "b": 15.937, "c": 5.866}, "sites": [["Ba", "4a", 0, 0.1664, 0], ["Cd", "4a", 0, 0.416, 0.0436], ["F", "4a", 0, 0.0916, 0.5613], ["F", "4a", 0, 0.2979, 0.2575], ["F", "4a", 0, 0.322, 0.7676], ["F", "4a", 0, 0.4553, 0.4194]], "relaxed_in": "r²SCAN", "starting_structure": "a calculated one, made by putting other elements into a structure from the Materials Project or the Crystallography Open Database and relaxing it with the learned potential PET-OMat"}, "values": {"electron_mass_mₑ": 0.6, "electron_masses_by_direction_mₑ": {"along c": 0.57, "along a": 0.57, "along b": 0.67}, "electron_density_of_states_mass_mₑ": 0.6, "effective_density_of_conduction_states_at_300_K_per_cm3": 1.2e+19, "conduction_bottom_at": "Γ", "distance_to_the_next_conduction_band_eV": 2.11, "hole_mass_mₑ": 2.1, "hole_masses_by_direction_mₑ": {"along a": 0.72, "along c": 17, "along b": "over 50"}, "hole_density_of_states_mass_mₑ": 9.2, "effective_density_of_valence_states_at_300_K_per_cm3": 7e+20, "valence_top_at": "near k = (0.5, 0.5, 0.28)", "distance_to_the_next_valence_band_eV": 0.0}, "ground_state": {"method": "r²SCAN", "program": "dft", "energy_above_hull_meV_per_atom": 35, "magnetic_order": "none"}, "notes_on_the_results": {"notes": ["Holes, whose edge lies at a point near k = (0.5, 0.5, 0.28): 0.72 mₑ along a, 17.3 along c and 1700 along b, with a harmonic mean of 2.06. Their density-of-states mass, with all bands and valleys, is 9.16 mₑ. At the edge's own wavevector, the next band lies 0.10 eV lower. Among the states within 0.1 eV of the edge, that vertical distance falls to zero."]}, "run_times": {"this_property": ["r²SCAN single point with band energies, 2 runs (12 atoms, 48 k-points): 13 s (bands at 1 k-point) and 37 s (bands at 62 k-points) on 4 vCPUs (Intel Xeon).", "r²SCAN single point with band energies, 4 runs (12 atoms, 48 k-points): from 13 s (bands at 207 k-points) to 25 s (bands at 320 k-points) on 16 vCPUs (Intel Xeon), summing to 78 s.", "BoltzTraP2, band interpolation and Boltzmann transport (12 atoms, 4 bands, 484 irreducible k-points): 4 s on 4 vCPUs (AMD EPYC).", "Together these used 24 vCPU-minutes."]}}